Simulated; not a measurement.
{"material": "amorphous SiO₂/largely crystalline HfO₂ with an oxide layer of 75% Li and 25% Sr", "family": "dipole layers between amorphous silica and largely crystalline hafnia", "design": {"dopant": "Sr", "codopant": "Li", "share": 75}, "added_cations_1e14_per_cm2": {"Li": 5.44, "Sr": 1.81}, "method": "Learned potentials made this structure. NEP89 quenched the two films, and PET-MAD relaxed them, and then, with every mass set to 25 u, melted the middle of the stack at 5000 K, held it at 3200 K for 4.5 ps, cooled it to 1400 K in 9 ps and then to 100 K, and relaxed it. r²SCAN at 500 eV (PAW, Γ point, dipole correction) then relaxed it for up to 12 steps, towards 0.12 eV/Å. Atoms tagged 0 stayed where the potentials put them, and those tagged 2 moved as one body. The undoped stacks' and crystalline oxides' values were calculated beforehand in the DFT code, with the same PAW files. A threshold shift is the vacuum step of a blank, which is the same stack with a layer of HfO₂, less this stack's.", "check_against_measurements": "This method missed its check: for six elements, differences between mean shifts were 0.32 V off, where 0.25 was allowed and predicting no change gives 0.44. That supports a large change's direction, and not its size. The other quantities are unchecked. No measured shift was compared for Li. Measured with Sr alone, in other stacks: the most negative of five caps of unknown dose (Kirsch et al., Applied Physics Letters, 2008), whose shifts were 0.25 to 0.6 V in size (Sivasubramani et al., VLSI Symposium 2007).", "limits": "There is no silicon channel, gate metal or fixed charge, and the layer was put at the interface by hand. The potentials have no explicit long-range electrostatics. PET-MAD's energies favour large dipoles more than r²SCAN's do, so it probably exaggerates differences between layers. The slab's free faces can set its gap. The melt's height is fixed by an assumed volume for each oxide, which the added thickness mostly repeats.", "note": "This is one small glass. Its step scatters from glass to glass by 0.6 to 1.2 V, depending on the layer, so only the mean of many is a prediction. A state's shares are as the DFT code divides it among the atoms, and another division would give other shares.", "zero_of_the_shifts": "The blank only adds HfO₂ to HfO₂, which should shift nothing, yet its vacuum step lies 0.26 ± 0.05 V from that of the stack with no layer, for an unknown cause. So the zero of these shifts is unsure by about that much, and those from the blank were mostly more negative than the measured ones.", "threshold_shift_of_all_cells_V": {"mean": -1.035, "standard_error": 0.076, "cells": 128, "mean_from_the_stack_with_no_layer": -0.77}, "r2SCAN": {"vacuum_step_hafnia_less_silica_eV": 0.355, "slab_gap_eV": 3.783, "highest_filled_state_shares": {"O": 0.95, "Si": 0.0, "Hf": 0.05, "Li": 0.0, "Sr": 0.0}, "lowest_empty_state_shares": {"O": 0.67, "Si": 0.22, "Hf": 0.03, "Li": 0.03, "Sr": 0.05}, "threshold_shift_V": -2.74, "largest_force_left_eV_per_angstrom": 0.045, "dopants": {"Li": {"effective_coordination_number": 3.13, "oxygen_bond_angstrom": 1.939, "share_of_its_oxygens_on_Si": 0.53, "share_of_its_oxygens_on_Hf": 0.68}, "Sr": {"effective_coordination_number": 4.76, "oxygen_bond_angstrom": 2.513, "share_of_its_oxygens_on_Si": 0.89, "share_of_its_oxygens_on_Hf": 0.33}}, "Si_O_Si_bridges": 38, "oxygens_on_one_Si": 20, "O_O_bonds": 0}, "structure_from_the_learned_potentials": {"cell_angstrom": [10.5, 10.5, 28.0], "elements": "O Si Si Si O O O Si O O O Si Si O Si O Si Si Si O Si O O Si O O O Si Si O O O O O Si O O Si O O Si O O O O Si O O Si O O O O Si O Si O O O Si Si O O Si O O O O O O O O Hf O O Hf O O O O Hf O O Hf Hf O Hf O O O Hf O Hf O O O O O Hf O Hf O O O Hf O O Hf O O Hf Hf O O Hf O O O O Hf Hf O O O O Hf O Hf O O Hf O O O Hf O O O Hf O Hf O O Hf O Li Sr O Li O O Li Li Li Sr Li O", "tags": "1110001111100100011011100101100111000101100000110010101100000111001000012121221112122112221111122121211122121111212222112211112222121122222211211111111111111", "positions_angstrom": [[2.527, 5.552, 14.129], [10.276, 4.699, 11.681], [6.536, 7.19, 9.418], [1.159, 3.825, 6.188], [6.919, 7.622, 6.204], [6.469, 1.469, 6.425], [10.407, 4.183, 10.122], [7.299, 4.494, 11.199], [10.077, 10.237, 17.121], [1.308, 10.139, 10.894], [3.179, 7.536, 9.919], [8.874, 3.632, 6.514], [10.361, 4.846, 8.689], [4.559, 0.318, 15.4], [3.841, 4.795, 5.992], [1.033, 4.197, 7.775], [7.846, 0.888, 7.103], [8.046, 1.383, 10.141], [7.066, 0.407, 12.788], [4.77, 3.497, 5.593], [5.815, 5.797, 13.546], [9.674, 1.024, 10.231], [7.156, 6.677, 13.808], [8.081, 8.376, 7.088], [1.217, 0.791, 8.425], [8.683, 4.722, 11.977], [1.856, 8.238, 7.606], [5.084, 1.639, 14.706], [0.377, 0.037, 9.63], [8.982, 2.022, 6.807], [10.392, 9.069, 9.057], [3.915, 3.996, 10.058], [5.632, 8.263, 10.244], [6.145, 4.557, 12.379], [2.26, 1.358, 7.322], [3.602, 4.779, 7.591], [3.718, 9.927, 8.815], [2.303, 9.798, 12.159], [2.317, 4.683, 5.4], [7.552, 2.981, 10.445], [7.724, 2.98, 15.798], [7.567, 8.204, 8.647], [1.594, 2.268, 6.173], [10.159, 4.002, 5.562], [4.715, 6.122, 5.67], [6.066, 3.047, 6.476], [0.429, 6.104, 11.951], [7.138, 0.492, 11.153], [0.318, 7.854, 8.081], [0.245, 6.421, 8.855], [2.379, 0.585, 13.072], [8.157, 9.908, 6.546], [5.683, 1.273, 13.165], [4.162, 3.597, 8.533], [8.46, 1.048, 13.264], [4.085, 8.832, 10.072], [7.372, 3.883, 5.952], [3.384, 2.216, 8.134], [7.768, 0.681, 8.688], [3.17, 9.232, 7.439], [5.41, 7.195, 6.68], [0.469, 3.464, 12.493], [7.046, 5.837, 10.202], [0.022, 8.842, 16.333], [5.585, 6.609, 8.195], [2.811, 0.039, 6.546], [3.832, 9.665, 11.462], [9.612, 7.793, 6.96], [8.996, 4.578, 7.836], [4.389, 8.449, 6.748], [5.712, 3.369, 8.048], [9.552, 5.172, 18.314], [4.414, 0.156, 22.172], [4.86, 7.402, 17.71], [5.886, 0.157, 20.787], [2.902, 0.178, 18.515], [3.121, 8.914, 22.544], [8.406, 7.155, 20.592], [2.528, 6.418, 16.497], [7.291, 4.109, 16.871], [2.773, 7.478, 14.754], [8.409, 3.656, 20.594], [9.841, 1.909, 18.789], [4.414, 3.657, 22.174], [6.998, 5.409, 21.078], [7.76, 8.937, 18.871], [9.865, 2.345, 13.726], [5.881, 7.158, 20.785], [0.315, 1.906, 22.595], [0.314, 8.908, 22.597], [8.426, 0.328, 18.386], [7.165, 9.714, 16.27], [8.506, 3.498, 18.531], [7.198, 1.837, 18.942], [4.544, 8.229, 15.082], [3.16, 0.158, 20.586], [5.562, 8.905, 22.6], [1.978, 1.923, 18.932], [9.666, 3.656, 22.175], [6.402, 2.179, 15.434], [1.747, 5.411, 21.073], [1.535, 3.64, 16.615], [5.316, 5.252, 15.037], [7.438, 7.022, 16.626], [1.751, 1.908, 21.071], [0.63, 7.16, 20.782], [4.766, 10.378, 18.17], [7.001, 1.907, 21.08], [4.246, 4.535, 17.378], [1.518, 8.791, 15.694], [7.7, 8.238, 14.932], [0.648, 1.852, 17.102], [5.886, 3.658, 20.788], [7.008, 5.528, 18.903], [1.75, 8.909, 21.07], [0.635, 0.158, 20.781], [0.312, 5.408, 22.597], [5.559, 5.408, 22.6], [2.111, 8.835, 18.853], [2.97, 7.05, 18.397], [9.664, 7.157, 22.174], [8.412, 0.151, 20.594], [6.895, 9.418, 13.38], [2.173, 0.646, 16.768], [0.45, 1.587, 15.063], [3.144, 4.4, 15.661], [3.158, 3.659, 20.59], [9.669, 0.154, 22.174], [8.372, 5.409, 22.548], [8.375, 1.909, 22.549], [5.286, 9.35, 16.613], [3.118, 5.413, 22.544], [2.001, 8.375, 12.912], [8.597, 3.565, 14.588], [6.999, 8.907, 21.078], [3.154, 7.166, 20.588], [0.633, 3.659, 20.782], [3.122, 1.91, 22.543], [4.411, 7.159, 22.173], [5.562, 1.907, 22.6], [8.554, 7.0, 18.404], [1.968, 5.484, 18.989], [8.372, 8.906, 22.55], [5.89, 5.637, 17.12], [3.931, 2.776, 14.509], [2.896, 3.756, 18.718], [2.808, 5.909, 11.648], [10.184, 7.661, 17.402], [5.205, 8.508, 13.016], [8.737, 2.108, 16.733], [4.671, 6.709, 12.871], [2.112, 0.421, 14.934], [0.185, 7.625, 12.897], [0.751, 5.296, 17.54], [3.742, 2.228, 11.943], [3.595, 6.288, 8.704], [9.625, 8.51, 14.945]]}, "structure_after_r2SCAN": {"cell_angstrom": [10.5, 10.5, 28.0], "elements": "O Si Si Si O O O Si O O O Si Si O Si O Si Si Si O Si O O Si O O O Si Si O O O O O Si O O Si O O Si O O O O Si O O Si O O O O Si O Si O O O Si Si O O Si O O O O O O O O Hf O O Hf O O O O Hf O O Hf Hf O Hf O O O Hf O Hf O O O O O Hf O Hf O O O Hf O O Hf O O Hf Hf O O Hf O O O O Hf Hf O O O O Hf O Hf O O Hf O O O Hf O O O Hf O Hf O O Hf O Li Sr O Li O O Li Li Li Sr Li O", "tags": "1110001111100100011011100101100111000101100000110010101100000111001000012121221112122112221111122121211122121111212222112211112222121122222211211111111111111", "positions_angstrom": [[2.789, 5.548, 14.099], [10.354, 4.762, 11.689], [6.556, 7.184, 9.415], [1.159, 3.825, 6.188], [6.919, 7.622, 6.204], [6.469, 1.469, 6.425], [10.445, 4.216, 10.128], [7.392, 4.502, 11.164], [10.449, 10.259, 16.983], [1.338, 10.111, 10.888], [3.224, 7.545, 9.917], [8.874, 3.632, 6.514], [10.361, 4.846, 8.689], [4.893, 0.322, 15.345], [3.841, 4.795, 5.992], [1.033, 4.197, 7.775], [7.846, 0.888, 7.103], [8.118, 1.407, 10.112], [7.349, 0.407, 12.761], [4.77, 3.497, 5.593], [5.994, 5.844, 13.475], [9.737, 1.055, 10.183], [7.349, 6.708, 13.644], [8.081, 8.376, 7.088], [1.217, 0.791, 8.425], [8.76, 4.732, 11.954], [1.856, 8.238, 7.606], [5.433, 1.669, 14.721], [0.41, 0.024, 9.632], [8.982, 2.022, 6.807], [10.392, 9.069, 9.057], [3.954, 4.034, 10.05], [5.665, 8.259, 10.244], [6.225, 4.572, 12.326], [2.26, 1.358, 7.322], [3.602, 4.779, 7.591], [3.718, 9.927, 8.815], [2.407, 9.843, 12.114], [2.317, 4.683, 5.4], [7.618, 3.003, 10.39], [8.108, 2.97, 15.742], [7.567, 8.204, 8.647], [1.594, 2.268, 6.173], [10.159, 4.002, 5.562], [4.715, 6.122, 5.67], [6.066, 3.047, 6.476], [0.477, 6.183, 11.957], [7.261, 0.508, 11.134], [0.318, 7.854, 8.081], [0.245, 6.421, 8.855], [2.458, 0.67, 12.981], [8.157, 9.908, 6.546], [6.023, 1.327, 13.183], [4.162, 3.597, 8.533], [8.799, 0.98, 13.155], [4.125, 8.845, 10.062], [7.372, 3.883, 5.952], [3.384, 2.216, 8.134], [7.768, 0.681, 8.688], [3.17, 9.232, 7.439], [5.41, 7.195, 6.68], [0.658, 3.564, 12.449], [7.112, 5.84, 10.166], [0.396, 8.874, 16.196], [5.585, 6.609, 8.195], [2.811, 0.039, 6.546], [3.922, 9.752, 11.402], [9.612, 7.793, 6.96], [8.996, 4.578, 7.836], [4.389, 8.449, 6.748], [5.712, 3.369, 8.048], [9.985, 5.244, 18.247], [4.903, 0.221, 22.086], [5.32, 7.451, 17.622], [6.375, 0.222, 20.701], [3.394, 0.249, 18.441], [3.61, 8.979, 22.458], [8.895, 7.22, 20.506], [2.99, 6.492, 16.42], [7.751, 4.174, 16.758], [3.162, 7.493, 14.651], [8.898, 3.721, 20.507], [10.309, 1.974, 18.708], [4.903, 3.722, 22.088], [7.487, 5.474, 20.992], [8.213, 8.998, 18.754], [10.236, 2.254, 13.636], [6.37, 7.223, 20.698], [0.804, 1.971, 22.509], [0.803, 8.973, 22.511], [8.889, 0.404, 18.318], [7.542, 9.691, 16.072], [8.964, 3.563, 18.446], [7.662, 1.911, 18.868], [4.926, 8.255, 14.994], [3.65, 0.223, 20.5], [6.051, 8.97, 22.514], [2.465, 1.992, 18.842], [10.155, 3.721, 22.089], [6.73, 2.211, 15.482], [2.236, 5.476, 20.986], [1.95, 3.699, 16.595], [5.59, 5.3, 14.98], [7.854, 7.029, 16.498], [2.24, 1.974, 20.985], [1.119, 7.225, 20.696], [5.249, 10.459, 18.058], [7.49, 1.972, 20.994], [4.669, 4.591, 17.35], [1.889, 8.826, 15.557], [8.049, 8.208, 14.804], [1.112, 1.899, 17.053], [6.375, 3.723, 20.701], [7.443, 5.591, 18.807], [2.239, 8.974, 20.984], [1.124, 0.224, 20.695], [0.801, 5.473, 22.511], [6.048, 5.473, 22.514], [2.594, 8.899, 18.755], [3.431, 7.112, 18.338], [10.153, 7.222, 22.088], [8.901, 0.216, 20.508], [7.187, 9.4, 13.279], [2.565, 0.63, 16.716], [0.845, 1.663, 15.024], [3.527, 4.471, 15.642], [3.648, 3.724, 20.504], [10.158, 0.22, 22.087], [8.861, 5.474, 22.462], [8.864, 1.974, 22.463], [5.694, 9.352, 16.534], [3.608, 5.478, 22.457], [2.213, 8.408, 12.866], [8.933, 3.457, 14.455], [7.488, 8.972, 20.991], [3.643, 7.232, 20.502], [1.122, 3.724, 20.696], [3.611, 1.975, 22.457], [4.9, 7.224, 22.086], [6.051, 1.972, 22.514], [8.975, 7.061, 18.301], [2.42, 5.557, 18.9], [8.861, 8.972, 22.464], [6.315, 5.66, 17.062], [4.272, 2.797, 14.51], [3.329, 3.816, 18.651], [2.855, 5.91, 11.67], [10.583, 7.681, 17.252], [5.529, 8.507, 12.962], [9.126, 2.115, 16.675], [4.799, 6.75, 12.854], [2.448, 0.4, 14.892], [0.392, 7.688, 13.047], [1.176, 5.383, 17.473], [3.998, 2.285, 12.019], [3.691, 6.216, 8.811], [9.984, 8.516, 14.802]]}, "run_times": ["melt and quench of 2 cells with the learned potential PET-MAD, 64 runs (157 atoms): 3,216 to 5,076 s each on 4 vCPUs (AMD EPYC).", "r²SCAN relaxation, 128 runs (157 atoms): 80 to 782 s each on 16 vCPUs (AMD EPYC, Intel Xeon).", "HSE06 single point, 4 runs (157 atoms): 375 to 654 s each on 16 vCPUs (AMD EPYC)."]}